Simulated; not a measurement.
{"formula": "HfRhIrSn", "space_group": "I-4m2", "property": "electric field gradients and quadrupole couplings", "method": {"name": "r²SCAN", "program": "dft", "known_error": "These runs use's own PAW data, which differ from the ground state's."}, "notes": ["The gradients are for atoms at rest. Vzz is the tensor's principal value of largest size. A coupling is the size of eQVzz/h, for the isotope's tabulated quadrupole moment Q (Stone, IAEA, INDC(NDS)-0833, 2021).", "Spin–orbit coupling is left out, which can move the gradients at and beside Hf, Ir and Sn. In our tests it moved some heavy elements' by next to nothing, and Bi's in Bi₂Se₃ by over half."], "caution": "Some of these results are doubtful; see the notes after them.", "structure": {"cell": {"a": 4.227, "c": 7.515}, "sites": [["Hf", "2a", 0, 0, 0], ["Rh", "2c", 0, 0.5, 0.25], ["Ir", "2d", 0, 0.5, 0.75], ["Sn", "2b", 0, 0, 0.5]], "relaxed_in": "r²SCAN", "starting_structure": "a calculated one from the Alexandria database"}, "values": {"sites": {"Hf": {"Vzz_1e21_V_per_m2": -8.92, "asymmetry": 0.0, "isotope": "177Hf", "quadrupole_coupling_size_MHz": 727, "highest_NQR_line_MHz": 156}, "Rh": {"Vzz_1e21_V_per_m2": -5.55, "asymmetry": 0.0}, "Ir": {"Vzz_1e21_V_per_m2": -9.38, "asymmetry": 0.0, "Vzz_axis": "along c", "isotope": "191Ir", "quadrupole_coupling_size_MHz": 185, "highest_NQR_line_MHz": 92.5}, "Sn": {"Vzz_1e21_V_per_m2": 5.56, "asymmetry": 0.0}}}, "ground_state": {"method": "r²SCAN", "program": "dft", "energy_above_hull_meV_per_atom": 52, "magnetic_order": "none"}, "notes_on_the_results": {"notes": ["By Löwdin's projections in the DFT code, Ir's d orbitals hold 8.10 electrons, and dxy + dx²−y² − (dxz + dyz)/2 − dz² is −0.08, with z along the axis of Vzz. These counts move charge from anions to cations, so they compare only between sites with like neighbours, and to about 0.03 electron. A positive imbalance makes Vzz more positive, but uneven p orbitals, which aren't counted, often outweigh it.", "The gradient at Ir is less sure than the known error says.", "At Hf, Rh and Sn, a coarser mesh of k-points may change the gradient by up to a quarter, or by 0.04 × 10²¹ V/m² where it is small."]}, "run_times": {"this_property": ["r²SCAN single point with electric field gradients (4 atoms, 16,000 k-points): 5.0 min on 4 vCPUs (Intel Xeon).", "r²SCAN single point with electric field gradients on a coarser k-mesh as a check (4 atoms, 19×19×19 k-mesh): 32 s on 4 vCPUs (Intel Xeon).", "r²SCAN single point (4 atoms, 3,456 k-points): 49 s on 4 vCPUs (AMD EPYC).", "Together these used 25 vCPU-minutes."]}}